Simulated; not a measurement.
{"formula": "MgZn3S4", "space_group": "Pm", "property": "surface energy and band edges", "of": {"face": "(0 1 1)", "terminations": ["MgZnS2, with Zn2S2 at 1.11 Å beneath it as cut", "Zn2S2, with MgZnS2 at 1.11 Å beneath it as cut"]}, "method": {"name": "r²SCAN on a slab, with HSE06 for the band edges that are marked so", "program": "dft", "known_error": "In our tests on ten faces, ionisation energies were on average 0.4 eV off in HSE06 and 0.8 in r²SCAN, and up to 1.1 and 1.7 too low (MgO), and seven faces' affinities 0.3 and 0.4 eV off on average, and up to 0.9 and 1.2; the surface energy is untested."}, "notes": ["The cut breaks 6.2 Zn–S (2.34 to 2.36 Å) and 2.1 Mg–S (2.41 Å) bonds per nm², for the two new faces together.", "The slab's two sides differ, so its energy and stress are their means, and any pair of numbers is in the order of the terminations.", "The slab is bare and stoichiometric. A learned potential (PET-OMat) chose its cut and starting positions, from which r²SCAN relaxed it, with its middle held. A reconstruction may have been missed.", "The remaining notes are on the crystal's structure and ground state.", "The gap in r²SCAN is typically 20 to 30% too narrow, by our tests."], "structure": {"cell": {"a": 6.308, "b": 3.856, "c": 6.694, "beta": 90.03}, "sites": [["Mg", "1a", 0, 0, 0], ["Zn", "1a", 0.4992, 0, 0.6632], ["Zn", "1b", 0.4993, 0.5, 0.17], ["Zn", "1b", 1, 0.5, 0.5004], ["S", "1a", 0.1276, 0, 0.6577], ["S", "1a", 0.6125, 0, 0.9988], ["S", "1b", 0.1301, 0.5, 0.1768], ["S", "1b", 0.6271, 0.5, 0.5006]], "relaxed_in": "r²SCAN", "starting_structure": "a calculated one from the Alexandria database", "slab": {"atoms": 48, "thickness_A": 20.0, "surface_cell": {"a": 6.31, "b": 7.72, "gamma": 90.0}}}, "values": {"mean_surface_energy_J_per_m2": 0.51, "ionisation_energy_eV": [6.12, 6.63], "electron_affinity_eV": [3.18, 3.69], "ionisation_energy_hse06_eV": [6.57, 7.06], "electron_affinity_hse06_eV": [2.99, 3.48], "mean_tensile_surface_stress_averaged_over_directions_N_per_m": 0.1, "outer_atoms_move_out_from_slab_middle_A": [{"S": 0.08, "Mg": -0.29, "Zn": -0.56}, {"S": {"least": 0.11, "greatest": 0.26}, "Zn": -0.56}]}, "ground_state": {"method": "r²SCAN", "program": "dft", "energy_above_hull_meV_per_atom": 19, "magnetic_order": "none"}, "run_times": {"this_property": ["The learned potential PET-OMat, first guess at the structure, which DFT may not use (8 atoms): 7 s on 4 vCPUs (AMD EPYC).", "The learned potential PET-OMat, screening and relaxations of candidate slabs, 3 runs (at most 128 atoms): from 31 s (1 face) to 2.3 min (13 faces) on 16 vCPUs, summing to 3.4 min.", "r²SCAN single point, 13 runs: from 8 s (8 atoms, 84 k-points) to 40 s (24 atoms, 24 k-points, cell with vacuum) on 4 vCPUs (AMD EPYC), summing to 4.8 min.", "r²SCAN single point, 6 runs (12 k-points, cell with vacuum): from 11 s (24 atoms) to 23 s (48 atoms) on 16 vCPUs, summing to 1.8 min.", "r²SCAN relaxation in a fixed cell, 8 runs (cell with vacuum): from 10 s (16 atoms, 15 k-points, 4 steps) to 26 s (48 atoms, 9 k-points, 5 steps) on 16 vCPUs (AMD EPYC), summing to 2.1 min.", "r²SCAN single point with band energies, 4 runs (cell with vacuum): from 20 s (24 atoms, 24 k-points, bands at 26 k-points) to 57 s (40 atoms, 12 k-points, bands at 20 k-points) on 16 vCPUs, summing to 2.8 min.", "r²SCAN single point with band energies, 2 runs (8 atoms, bands at 1 k-point): 8 s (54 k-points) and 8 s (48 k-points) on 4 vCPUs (AMD EPYC).", "HSE06 single point, 5 runs: from 10 s (8 atoms, 54 k-points) to 31 s (32 atoms, 4 k-points, cell with vacuum) on 16 vCPUs (AMD EPYC), summing to 2.0 min.", "Together these used 3.6 vCPU-hours.", "These runs were for 4 cuts of its faces together."]}}